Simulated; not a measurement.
{"formula": "ZnInGaO4", "space_group": "R3m", "property": "point defect", "of": {"defect": "Ta on In's site"}, "method": {"name": "HSE06 supercell at one k-point, with the atoms relaxed from where r²SCAN left them after a search in PBEsol, and corrected for its size, with r²SCAN's changes of energy in a larger supercell of 175 atoms", "program": "VASP 6.6.1, with our DFT code for the band gap and the permittivities, and pydefect 0.10.1 for the correction", "known_error": "Twelve levels of V to Ni in five semiconductors, none an oxide or halide, lay 0.2 eV too near the valence band on average and up to 0.75; those tests had no larger supercell, no relaxation in the hybrid and no 4d or 5d guest. This method failed a later check on impurities of many sorts, though it would have passed without the cases in Ge. It missed 11 of 52 measured levels, and we allowed at most a fifth. With each missed one put at a band edge, it was off by 17% of the gap on average, and a guess of mid-gap by 24%. That leaves out 54 more, which it hadn't settled or hadn't been run for. Of the 33 in hosts other than Ge it missed 2, and was off by 9%, against that guess's 24%."}, "notes": ["Charges from +2 to 0 were calculated, in a supercell of 63 atoms whose images lie 9.9 Å apart. There, at one mean-value k-point, away from Γ, VASP relaxed twelve defect structures with PBEsol, and then, with r²SCAN, the best at each charge that the defect held. A relaxation stops, often at its first step in the second functional, once it is predicted to gain under 4 meV more in the first or 8 meV in the second, and that gain is counted. One that runs out of steps may have up to 50 meV left. The size correction (after Kumagai and Oba) uses a static permittivity of 9.4 to 13.0 by axis.", "Each charge's spin was chosen at a k-point that splits degenerate levels, and in PBEsol unless another came close there, so a higher one may be the true one. Only the nearest neighbours are listed, so longer bonds may be left out.", "Spin–orbit coupling is left out, though it is strong in the 5d shell of Ta, so any level or spin that involves that shell is less sure.", "The remaining notes are on the crystal's structure and ground state.", "The gap of an oxide of Zn, Cd, In or tetravalent Sn in r²SCAN is often half the real one."], "caution": "Some of these results are doubtful; see the notes after them.", "values": {"host_band_gap_eV": 3.03, "stable_charges": [2, 1, 0], "further_charges_may_be_stable": true, "transition_levels": [{"charges": "+2/+1", "above_valence_band_eV": 2.92, "below_conduction_band_eV": 0.11, "kind": "shallow donor"}, {"charges": "+1/0", "above_valence_band_eV": 3.0, "below_conduction_band_eV": 0.03, "kind": "shallow donor"}]}, "structure": {"cell": {"a": 3.311, "c": 25.764}, "sites": [["Zn", "3a", 0, 0, 0], ["In", "3a", 0, 0, 0.2157], ["Ga", "3a", 0, 0, 0.4316], ["O", "3a", 0, 0, 0.0977], ["O", "3a", 0, 0, 0.3553], ["O", "3a", 0, 0, 0.5074], ["O", "3a", 0, 0, 0.9235]], "relaxed_in": "r²SCAN", "starting_structure": "a calculated one from the Materials Project"}, "ground_state": {"method": "r²SCAN", "program": "our DFT code", "energy_above_hull_meV_per_atom": 22, "magnetic_order": "none"}, "notes_on_the_results": {"notes": ["VASP then relaxed the perfect cell and two of the defect's structures in HSE06, on the same lattice. The perfect cell's atoms moved by up to 0.02 Å, which gained 0.02 eV, and the defect's structures were given the same moves beforehand. The valence-band top is the perfect cell's highest level, moved by r²SCAN's step from its k-point to the true top. The gap of 3.03 eV is HSE06's by our DFT code on r²SCAN's structure, plus the 0.02 eV by which relaxing widened it at the cell's k-point.", "With r²SCAN, VASP also relaxed the states that are stable or nearly so in a larger supercell, of 175 atoms whose images lie 12.8 Å apart, and corrected them likewise. That changed their energies by 0.00 eV at +2. HSE06 wasn't run in that cell, and its energies at those charges are given the same changes.", "As the Fermi level rises through the gap, the defect's charge goes from +2 to +1, then 0. (+2/+1) is shallow: no deeper state of its electron was found, and a hydrogen-like model with a calculated band mass of 0.23 free-electron masses binds it by roughly 0.11 eV. (+1/0) is shallow: no deeper state of its electron was found, and a hydrogen-like model with a calculated band mass of 0.23 free-electron masses binds it by roughly 0.029 eV. No negative state was found to be stable in the gap.", "Counting from the valence-band top, the study from r²SCAN's energies, in HSE06's gap of 3.01 eV on r²SCAN's structure, has (+2/+1) shallow, about 0.11 eV from the conduction-band bottom by a hydrogen-like model; (+1/0) shallow, about 0.029 eV from the conduction-band bottom by a hydrogen-like model.", "At a charge of +2, it has 6 O at 1.99 to 2.04 Å, where In had 6 O at 2.18 Å.", "In HSE06 some of the charge is in a band at a charge of +1, so that state is left out.", "The defect's own relaxation in HSE06 gained 0.02 eV at +2.", "Where Ta has a partly filled d or f shell, its levels are less sure, since its starting structures and spins come from semilocal functionals, and a hybrid too can misplace such a shell. No run was made at a negative charge, since the search stops where PBEsol shows no level of the defect's own for more electrons, so such a state isn't ruled out.", "These further numbers aren't settled. A state at a charge of +1 isn't counted, since some of the charge is in a band. If it is counted, then by HSE06's own states, at +2 and +1, (+2/+1) lies 0.31 eV inside the conduction band. The energy of so spread an electron depends on the cell. At its one k-point, the perfect crystal's lowest empty level lies 0.98 eV above the conduction-band bottom, and the electron gains up to 0.18 eV by exchange with itself.", "A shallow level's depth isn't the hybrid's own, since the model takes its mass and permittivity from the study in r²SCAN. HSE06 often makes so wide a gap too narrow, by a few tenths of an eV or, in the widest, by over 2 eV, so levels may lie further from one edge or both than is given, and one just inside the true gap may be missed.", "The functionals r²SCAN, HSE06 and DD-RSH-CAM agree that this defect can turn positive (a donor level), and that it is stable at a charge of +2, +1 and 0. A level counts here however deep it is, and needn't dope the crystal. Further charges may be stable in each. Of the levels that can be compared, (+2/+1) differs most: r²SCAN, HSE06 and DD-RSH-CAM make it shallow by the same hydrogen-like model, and differ by 2% of the gap. These results aren't independent: each hybrid starts from r²SCAN's structures and spins and tries no other charge, and r²SCAN takes HSE06's band edges.", "Across a series of dopants on In's site in this crystal, r²SCAN, HSE06 and DD-RSH-CAM only partly agree on the trend of the levels that all three give as values. Among 10 dopants, 23 pairs of those levels have the same charges and lie at least 5% of the gap apart in some functional, and all three put 18 of these pairs in the same order. That leaves out any level that one of them doesn't settle, on which they may agree less. On whether a dopant can turn positive, negative, both or neither anywhere in the gap, they agree for 10 of the 11 whose stable charges all three give."]}, "run_times": {"this_property": ["Our DFT code, r²SCAN single point (7 atoms, 121 k-points): 4 s on 4 vCPUs (AMD EPYC).", "Our DFT code, HSE06 single point with band energies (7 atoms, 121 k-points, bands at 3 k-points): 31 s on 16 vCPUs (AMD EPYC).", "Our DFT code, r²SCAN single point with band energies (7 atoms, 432 k-points, bands at 4 k-points): 5 s on 4 vCPUs (AMD EPYC).", "Our DFT code, r²SCAN DFPT Γ-point phonons, permittivity and Born charges with their ground state (7 atoms, 256 k-points, further k-points of its own for the field's response): 15 s on 16 vCPUs (AMD EPYC).", "pydefect, finite-size charge corrections, 10 runs: 2 s each on 4 vCPUs, summing to 20 s.", "Its runs, timed or not, include those on the perfect crystal, and the semilocal search for the defect's structures."]}}